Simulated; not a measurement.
{"formula": "FePd3", "space_group": "Pm-3m", "property": "shifts of the vibrations at Γ with pressure", "method": {"name": "harmonic modes at Γ, from force constants by displacements in r²SCAN, in cells with 2% less and more volume, with the shape and atoms relaxed, in the same magnetic order", "program": "The DFT code, with our own scripts for the modes and their slopes", "known_error": "In our only test on a metal, Sb, the slope was nearly twice the measured one, while in 14 insulators without moments, half of 62 measured slopes, all under 10 cm⁻¹ per GPa, were met within 0.4."}, "notes": ["A Grüneisen parameter is −d ln ν/d ln V, and a slope is that times the frequency over the bulk modulus, both at zero pressure and 0 K.", "In our tests, two codes' Grüneisen parameters differed by up to 0.15 for lines above 170 cm⁻¹, and mostly by up to 0.4 for those from 90 to 150, and none under 90 was compared. For a line near 90 cm⁻¹ that pressure softens fast, they were −5.9 and −4.4.", "The k-points can move a metal's low modes far: in our tests a denser mesh raised one by half in one metal, and made a large imaginary one real in another.", "The remaining notes are on the crystal's structure and ground state.", "r²SCAN puts the magnetic metals Cr, Fe and Co too low in energy beside many of their compounds, so one that has been made can seem unstable, most of all where that element is among its competing phases.", "r²SCAN can give a metal moments that are too large, or that the real one lacks, and can choose the wrong order."], "caution": "Some of these results are doubtful; see the notes after them.", "structure": {"cell": {"a": 3.861}, "sites": [["Fe", "1a", 0, 0, 0], ["Pd", "3c", 0, 0.5, 0.5]], "relaxed_in": "r²SCAN", "starting_structure": "a calculated one from the Materials Project"}, "values": {"highest_mode_slope_cm-1_per_GPa": 2.8, "highest_mode_gruneisen_parameter": 2.41, "least_gruneisen_parameter_of_modes_from_50_cm-1": 2.41, "modes": [{"frequency_cm-1": 131, "symmetry": "T2u", "allowed_in": "neither Raman nor infrared", "gruneisen_parameter": 2.5, "slope_cm-1_per_GPa": 1.8, "kinetic_energy_and_motion": "Pd 100%"}, {"frequency_cm-1": 147, "symmetry": "T1u", "allowed_in": "infrared", "gruneisen_parameter": 3.4, "slope_cm-1_per_GPa": 2.6, "kinetic_energy_and_motion": "Fe 83%, Pd 17%"}, {"frequency_cm-1": 218, "symmetry": "T1u", "allowed_in": "infrared", "gruneisen_parameter": 2.41, "slope_cm-1_per_GPa": 2.8, "kinetic_energy_and_motion": "Pd 97%"}], "bulk_modulus_GPa": 187}, "measured": ["Measured: bulk modulus 183 GPa (atomically ordered cubic (Cu3Au type), high-pressure powder neutron diffraction)."], "ground_state": {"method": "r²SCAN", "program": "dft", "energy_above_hull_meV_per_atom": 2, "magnetic_order": "ferromagnetic"}, "notes_on_the_results": {"notes": ["If it's really a metal, free electrons largely hide the infrared lines.", "A separate calculation of its harmonic spectrum, by frozen waves, found no imaginary mode at its own wavevectors."]}, "run_times": {"this_property": ["r²SCAN relaxation in a fixed cell, 3 runs (4 atoms, 3,456 k-points, spin-polarised, 1 step): 7 to 8 s each on 16 vCPUs (AMD EPYC), summing to 22 s.", "r²SCAN finite-difference Γ-point phonons with their ground state, 3 runs (4 atoms, 3,456 k-points, spin-polarised): 75 to 95 s each on 16 vCPUs (AMD EPYC), summing to 4.2 min.", "Together these used 74 vCPU-minutes."]}}